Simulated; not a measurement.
{"series": "Interstitial F at the dislocations of Ge", "what_changes": "the dislocation", "about": "These values are gathered from the members' own records, and the series may have further members that aren't given here. A pair of members is compared in the methods that have both. The methods disagree on it if two put it in opposite orders, each by more than any stated margin, and it's otherwise too close to tell if one is within that margin. Signs are counted likewise. A percentage is null where the mean size is within the margin. Agreement between methods doesn't show that they're right.", "quantities": [{"quantity": "the binding energy at the best place found, with the Fermi level at mid-gap unless a note says otherwise, in eV (positive for attraction)", "methods_and_checks": ["Plane-wave PAW DFT, on periodic arrays of dislocations 1 to 4 nm apart. r²SCAN relaxed the structures, and the other methods are single points. This kind of calculation missed its small check against measurements. In Si, r²SCAN binds neutral O 44% and neutral B 90% more strongly than measured, and neutral Au 53% more weakly, though measurements average over sites. A weaker check of sites, mostly against images of nitride alloys, passed with 9 of 10: in eight cases in GaN, AlN and diamond (four from one experiment) r²SCAN puts the solute on the observed side of the core, as its size alone would, and in GaN it picks the dislocation that gathers more Al, but not the one that gathers more Mg. Binding energies in other hosts, and the charge levels, are unchecked."], "members": [{"member": "30° Shockley partial", "note": "Its charge is −1 at the core and −1 in the perfect crystal. Its record lists doubts.", "r²SCAN": 0.76, "HSE06": 0.74, "dielectric-dependent r²SCAN hybrid": 0.76}, {"member": "90° Shockley partial (double period)", "note": "Its charge is −1 at the core and −1 in the perfect crystal. Its record lists doubts.", "r²SCAN": 0.64, "HSE06": 0.63, "dielectric-dependent r²SCAN hybrid": 0.65}, {"member": "90° Shockley partial (single period)", "note": "Its charge is −1 at the core and −1 in the perfect crystal. Its record lists doubts.", "r²SCAN": 0.66, "HSE06": 0.63, "dielectric-dependent r²SCAN hybrid": 0.66}, {"member": "Lomer edge dislocation", "note": "Its charge is +1 at the core and +1 in the perfect crystal. Its Fermi level is 12% of the way up the gap. In r²SCAN the clean cell would itself take up charge at that Fermi level, so the neutral line isn't the true reference there. Its record lists other doubts.", "r²SCAN": 1.11, "HSE06": 1.15, "dielectric-dependent r²SCAN hybrid": 1.13}, {"member": "perfect screw dislocation (glide set)", "note": "Its charge is +1 at the core and −1 in the perfect crystal. Its Fermi level is 48% of the way up the gap. In r²SCAN the clean cell would itself take up charge at that Fermi level, so the neutral line isn't the true reference there. Its record lists other doubts.", "r²SCAN": 0.78, "HSE06": 0.82, "dielectric-dependent r²SCAN hybrid": 0.82}], "agreement": {"margin": 0.03, "all methods": {"on_each_member's_sign": {"agree": 5, "disagree": 0}, "on_each_pair's_order": {"agree": 8, "disagree": 0, "too_close_to_tell": 2}}, "HSE06 against r²SCAN": {"on_each_member's_sign": {"agree": 5, "disagree": 0}, "on_each_pair's_order": {"agree": 8, "disagree": 0, "too_close_to_tell": 2}, "mean_difference": 0.004, "mean_absolute_difference_as_percent_of_the_mean_size": 3.5, "mean_absolute_difference_in_changes_between_members_as_percent_of_their_mean_size": 18.9}, "dielectric-dependent r²SCAN hybrid against r²SCAN": {"on_each_member's_sign": {"agree": 5, "disagree": 0}, "on_each_pair's_order": {"agree": 8, "disagree": 0, "too_close_to_tell": 2}, "mean_difference": 0.014, "mean_absolute_difference_as_percent_of_the_mean_size": 1.8, "mean_absolute_difference_in_changes_between_members_as_percent_of_their_mean_size": 9.4}}}]}